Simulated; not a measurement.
{"formula": "CsTe2O6", "space_group": "R-3m", "property": "spin–orbit splittings at the band edges", "method": {"name": "r²SCAN with spin–orbit coupling", "program": "dft", "known_error": "In our tests on 11 semiconductors with no atom heavier than tellurium, r²SCAN's split-off energies were typically 5% under the measured ones (in Carrier and Wei, arXiv:cond-mat/0403409), while its gaps are usually too narrow, and its spin splittings have had only one test against measurement (Sakano et al., arXiv:1205.3005)."}, "notes": ["The bands, and so the gap, were made self-consistent with spin–orbit coupling, with no atom moved.", "The crystal has an inversion, which with time reversal keeps every level twofold, so no band's spins are split.", "Coordinates of k are in the reciprocal axes of the conventional cell."], "structure": {"cell": {"a": 7.317, "c": 18.374}, "sites": [["Cs", "6c", 0, 0, 0.3772], ["Te", "3a", 0, 0, 0], ["Te", "9d", 0.5, 0, 0.5], ["O", "18h", 0.1299, 0.8701, 0.1851], ["O", "18h", 0.1363, 0.8637, 0.9348]], "relaxed_in": "r²SCAN", "starting_structure": "a measured one from the Crystallography Open Database"}, "values": {"r²SCAN_gap_without_the_coupling_eV": 0.97, "r²SCAN_gap_with_the_coupling_eV": 0.97, "valence_top_at": "near k = (0.17, 0.17, 1.5)", "conduction_bottom_at": "zone-boundary point k = (0, 0, 1.5)", "valence_spin_splitting_meV": 0, "valence_spin_splitting_coefficient_α_eV_Å": 0, "conduction_spin_splitting_meV": 0, "conduction_spin_splitting_coefficient_α_eV_Å": 0}, "measured": ["Measured: band gap 1.36 eV (powder, diffuse reflectance)."], "ground_state": {"method": "r²SCAN", "program": "dft", "energy_above_hull_meV_per_atom": 0, "magnetic_order": "none"}, "notes_on_the_results": {"notes": ["Without the coupling, neither edge is a threefold level that lies clear of the other bands, so no split-off energy is given.", "The remaining notes are on the crystal's structure and ground state.", "At its size, the gap in r²SCAN is typically 20 to 40% too narrow, by our tests, and can be under half the real one."]}, "run_times": {"this_property": ["r²SCAN+SOC single point with band energies (18 atoms, 50 k-points, with a search for the band edges over many further k-points): 20 s on 16 vCPUs (AMD EPYC)."]}}